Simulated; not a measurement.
{"formula": "BaOs2O6", "space_group": "P-31m", "property": "electric field gradients and quadrupole couplings", "method": {"name": "r²SCAN", "program": "dft", "known_error": "These runs use the DFT code's usual PAW data, as the ground state did."}, "notes": ["The gradients are for atoms at rest. Vzz is the tensor's principal value of largest size. A coupling is the size of eQVzz/h, for the isotope's tabulated quadrupole moment Q (Stone, IAEA, INDC(NDS)-0833, 2021).", "Spin–orbit coupling is left out, which can move the gradients at and beside Os. In our tests it moved some heavy elements' by next to nothing, and Bi's in Bi₂Se₃ by over half.", "We haven't compared a gradient at Os with measurement, so the known error doesn't cover it.", "The gradients are those of the magnetic state, whose order, uneven filling of the orbitals or slight distortion can give a site a gradient or an asymmetry that the structure's symmetry forbids. Where it makes a site's atoms differ, the largest is given. An NQR line leaves out the hyperfine field of that order, which would split it.", "The gradient at Os depends on how its open d shell is filled, which spin–orbit coupling, left out here, can change. In our tests on four salts of Fe with nearly degenerate d orbitals, the splittings were mostly 1.6 to 3 times too large.", "The remaining notes are on the crystal's structure and ground state.", "The magnetic orders were compared without spin–orbit coupling, which is strong on Os, and can change which is lowest.", "r²SCAN can choose the wrong magnetic order, or give one to a crystal that really has none."], "caution": "The crystal's structure or ground state is in some doubt; see the notes after the results.", "structure": {"cell": {"a": 5.313, "c": 5.614}, "sites": [["Ba", "1a", 0, 0, 0], ["Os", "2d", "1/3", "2/3", 0.5], ["O", "6k", 0.3828, 0, 0.3134]], "relaxed_in": "r²SCAN", "starting_structure": "a calculated one, made by putting other elements into a structure from the Materials Project or the Crystallography Open Database and relaxing it with the learned potential PET-OMat"}, "values": {"sites": {"Ba": {"Vzz_1e21_V_per_m2": -8.56, "asymmetry": 0.0, "isotope": "137Ba", "quadrupole_coupling_size_MHz": 48.9, "highest_NQR_line_MHz": 24.4}, "Os": {"Vzz_1e21_V_per_m2": 15.1, "asymmetry": 0.0, "Vzz_axis": "along c", "isotope": "189Os", "quadrupole_coupling_size_MHz": 313, "highest_NQR_line_MHz": 157}, "O": {"Vzz_1e21_V_per_m2": 4.72, "asymmetry": 0.62, "isotope": "17O", "quadrupole_coupling_size_MHz": 2.92, "highest_NQR_line_MHz": 0.823}}}, "ground_state": {"method": "r²SCAN", "program": "dft", "energy_above_hull_meV_per_atom": 36, "magnetic_order": "antiferromagnetic"}, "notes_on_the_results": {"notes": ["By Löwdin's projections in the DFT code, Os's d orbitals hold 5.75 electrons, and dxy + dx²−y² − (dxz + dyz)/2 − dz² is +0.08, with z along the axis of Vzz. These counts move charge from anions to cations, so they compare only between sites with like neighbours, and to about 0.03 electron. A positive imbalance makes Vzz more positive, but uneven p orbitals, which aren't counted, often outweigh it.", "The remaining notes are on the crystal's structure and ground state.", "The crystal lies 36 meV per atom above another structure of this formula, one built by analogy with a form of KOs₂O₆, in space group P-1.", "Without a U, the gap in r²SCAN of a compound with moments on an open d shell can be several times too narrow."]}, "run_times": {"this_property": ["r²SCAN single point with electric field gradients (9 atoms, 300 k-points, spin-polarised): 2.5 min on 4 vCPUs (Intel Xeon).", "r²SCAN single point (9 atoms, 300 k-points, spin-polarised): 17 s on 16 vCPUs (AMD EPYC).", "Together these used 15 vCPU-minutes."]}}